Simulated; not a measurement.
{"formula": "Co2VTe3", "space_group": "P2_1/m", "property": "orbital make-up of the electronic states", "method": {"name": "r²SCAN+rVV10, with Löwdin's projections of the states", "program": "our DFT code", "known_error": "In our tests on 61 crystals, our DFT code and VASP agreed within 0.05 eV on a centre and 1 point on a share nine times in ten, but another choice of orbitals often changes a share by 10 to 60% of itself, and typically moves a centre by 0.1 eV, or by 0.3 for an early metal's d and 0.7 for a metal's p."}, "notes": ["Our DFT code projects the states on free atoms' orbitals, made orthogonal by Löwdin's method, and our own script averages over energy, so counts and shares are approximate.", "A shell's centre is the mean energy of the middle 80% of its filled states, over all its element's atoms, and its marks are the means around their 10% and 90% points. Its count includes its share of the bonds, so a formally empty shell has one too.", "Energies are from the Fermi level, and states are counted down to −12 eV, or −17 for V 3d, Te 5s and Te 5p. A shell may have gaps between its marks, so its centre is a mean and needn't be a level. Weight in a distant band can pull a mark far out, and the centre too.", "Densities of states are of both spins, and are converged to about 5%, except beside narrow peaks and in dips. Those at the Fermi level are averaged over about 0.1 eV, so beside a steep edge they take in its tail.", "The rest of the states lies in shells that aren't named, such as most elements' outer s, or in no orbital, as between the atoms. Most metals' empty p shells aren't projected on, so their neighbours' counts and shares take in part of that weight.", "These states are calculated without spin–orbit coupling, which would split Te 5p.", "The remaining notes are on the crystal's structure and ground state.", "r²SCAN+rVV10 can give a metal moments that are too large, or that the real one lacks, and can choose the wrong order.", "r²SCAN puts the magnetic metals Cr, Fe and Co too low in energy beside many of their compounds, so this crystal's energy above the hull may be too high."], "caution": "The crystal's structure or ground state is in some doubt; see the notes after the results.", "values": {"filled_shells": {"Co 3d": {"electrons_per_atom": 7.8, "centre_eV": -2.33, "lower_mark_eV": -4.3, "upper_mark_eV": -0.6}, "V 3d": {"electrons_per_atom": 3.9, "centre_eV": -1.88, "lower_mark_eV": -4.5, "upper_mark_eV": -0.5}, "Te 5s": {"electrons_per_atom": 1.8, "centre_eV": -11.56, "lower_mark_eV": -12.5, "upper_mark_eV": -7.2}, "Te 5p": {"electrons_per_atom": 4.4, "centre_eV": -3.26, "lower_mark_eV": -5.4, "upper_mark_eV": -0.9}}, "states_at_the_fermi_level_per_eV_per_atom": 0.29, "mean_states_per_eV_per_atom_in_ranges_from_the_fermi_level": {"−1.5 to 0 eV": 1.07, "−0.3 to 0 eV": 0.57, "0 to 0.3 eV": 0.22, "0 to 1.5 eV": 0.65}, "shares_at_the_fermi_level_percent": {"Co 3d": 43, "Te 5p": 34, "V 3d": 18, "Te 5s": 1, "the rest": 5}, "states_at_the_fermi_level_per_eV_per_atom_of_its_element": {"Co 3d": 0.38, "V 3d": 0.32, "Te 5s": 0.005, "Te 5p": 0.2}}, "structure": {"cell": {"a": 7.507, "b": 3.736, "c": 10.211, "beta": 109.07}, "sites": [["Co", "2e", 0.0294, 0.25, 0.4309], ["Co", "2e", 0.5836, 0.25, 0.0764], ["V", "2e", 0.1971, 0.25, 0.6963], ["Te", "2e", 0.5694, 0.25, 0.8236], ["Te", "2e", 0.7271, 0.25, 0.4966], ["Te", "2e", 0.9418, 0.25, 0.1697]], "relaxed_in": "r²SCAN+rVV10", "starting_structure": "a calculated one from the Alexandria database"}, "ground_state": {"method": "r²SCAN+rVV10", "program": "our DFT code", "energy_above_hull_meV_per_atom": 86, "magnetic_order": "antiferromagnetic", "kind_of_order_is_decided_in_this_method": false}, "notes_on_the_results": {"notes": ["Within 1.5 eV of the Fermi level the density of states, per eV and atom and averaged over about 0.1 eV, is highest (1.48) at −1.05 eV. Within 1.5 eV of the Fermi level it is lowest (0.19) at +0.20 eV.", "The remaining notes are on the crystal's structure and ground state.", "The magnetic order is undecided, since the lowest states are too close to rank with confidence."]}, "run_times": {"this_property": ["Our DFT code, r²SCAN+rVV10 single point with density of states (24 atoms, 120 k-points, 630-point k-mesh for the density of states, spin-polarised): 4.1 min on 16 vCPUs (AMD EPYC)."]}}